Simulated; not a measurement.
{"formula": "TiNi2Pd3", "space_group": "Cmmm", "property": "Bader charges", "method": {"name": "r²SCAN, with Bader's analysis of the density", "program": "our DFT code", "known_error": "In our tests on over 100 crystals, our DFT code's and VASP's mean charges of an element differed by 0.01 e in the median, and by about 0.3 e at most, in perchlorates, where our DFT code's match a calculation with all the electrons."}, "notes": ["Sites are numbered by element in the order of the structure's list, and are given only where an element's atoms differ by 0.05 e or more.", "A Bader charge is not an oxidation state: in a salt it's usually smaller, and in an alloy it also counts how the atoms share the space.", "Our own script averages the atoms' charges, and gives any maximum of the density on a bond between two like atoms of a non-metal or metalloid to those atoms.", "Electrons between the atoms, as in an electride, count as an atom's unless the density has a maximum there.", "The remaining notes are on the crystal's structure and ground state.", "r²SCAN can give a metal moments that are too large, or that the real one lacks, and can choose the wrong order."], "caution": "The crystal's structure or ground state is in some doubt; see the notes after the results.", "values": {"mean_charges_e": {"Ti": 1.56, "Ni": 0.0, "Pd": -0.52}, "charges_of_unlike_sites_e": {"Pd1": -0.62, "Pd2": -0.47}, "mean_basin_volumes_Å3": {"Ti": 9.1, "Ni": 11.8, "Pd": 16.0}}, "structure": {"cell": {"a": 3.839, "b": 11.417, "c": 3.682}, "sites": [["Ti", "2a", 0, 0, 0], ["Ni", "4i", 0, 0.3368, 0], ["Pd", "2c", 0.5, 0, 0.5], ["Pd", "4j", 0, 0.1687, 0.5]], "relaxed_in": "r²SCAN", "starting_structure": "a calculated one from the Alexandria database"}, "ground_state": {"method": "r²SCAN", "program": "our DFT code", "energy_above_hull_meV_per_atom": 95, "magnetic_order": "ferromagnetic", "kind_of_order_is_decided_in_this_method": false}, "notes_on_the_results": {"notes": ["The remaining notes are on the crystal's structure and ground state.", "The magnetic order is undecided, since the lowest states are too close to rank with confidence."]}, "run_times": {"this_property": ["Our DFT code, r²SCAN single point with Bader charges (6 atoms, 1,188 k-points, spin-polarised): 1.8 min on 4 vCPUs (AMD EPYC)."]}}